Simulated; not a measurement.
{"formula": "MoNi5Cu2", "space_group": "I4/mmm", "property": "optical response and colour of a metal", "method": {"name": "r²SCAN", "program": "dft", "known_error": "In our tests on 21 metals, its reflectance near 633 nm missed the measured one by 4 percentage points in the median, but by 19 to 28 in copper, TiN and AuAl₂, and in an earlier test by 38 in VN."}, "notes": ["The spectrum is that of independent particles, without local fields or spin–orbit coupling. The free electrons' damping isn't calculated, but taken as 0.1 eV. The transitions between bands are smeared by 0.1 eV, and their lifetimes, which would smooth peaks and dips, are left out.", "A reflectance is a flat surface's at normal incidence, and the colour is that of its mirror reflection in daylight. They and ε are means over polarisations. The film is free-standing and has that mean ε, and the sunlight is AM1.5G. The sphere is far smaller than the wavelength, and a value for a range is a mean over photon energy.", "r²SCAN puts the filled d bands of Cu too high, so any transitions from them begin too low, in a true metal by some tenths of an eV.", "The lowest plasmon is taken as the first energy at which ε₁ rises through zero with an ε₂ under 2, or under 5 if that zero is sharp. The strongest peak of energy loss can lie far higher. Over 8 eV ε₁ often grazes zero, so the plasmon can be many eV wide, and another zero could have counted. Its energy hasn't been tested against measurement."], "structure": {"cell": {"a": 3.592, "c": 13.963}, "sites": [["Mo", "2a", 0, 0, 0], ["Ni", "2b", 0, 0, 0.5], ["Ni", "8g", 0, 0.5, 0.1243], ["Cu", "4e", 0, 0, 0.2523]], "relaxed_in": "r²SCAN", "starting_structure": "a calculated one from the Alexandria database"}, "values": {"unscreened_plasma_energy_of_free_electrons_eV": 3.37, "polarisation_of_plasmon_and_onset": "none, as they are those of the mean ε", "lowest_plasmon_eV": 11.05, "interband_onset_eV": null, "reflectance_percent": {"450 nm": 66, "550 nm": 68, "633 nm": 69, "650 nm": 70}, "permittivity_at_633_nm": {"ε1": -12, "ε2": 37}, "interband_ε2": {"0.5 eV": 60, "0.75 eV": 61, "1 eV": 77, "1.25 eV": 57, "1.5 eV": 52, "2 eV": 36, "3 eV": 17, "5 eV": 6.0}, "plasmonic_quality_−ε1/ε2_at_633_nm": 0.34, "colour_CIELAB": {"L*": 86, "a*": 0, "b*": 2, "C*": 2}, "sunlight_absorbed_by_an_opaque_piece_percent": 32, "daylight_through_a_10_nm_film_percent": 12, "width_of_hyperbolic_range_eV": 0.0, "absorption_of_a_small_sphere_in_water_um2_per_um3": {"400 to 700 nm": 9.8, "700 to 1350 nm": 2.5}, "mean_interband_ε2_from_800_to_2500_nm": 62}, "ground_state": {"method": "r²SCAN", "program": "dft", "energy_above_hull_meV_per_atom": 36, "magnetic_order": "none"}, "notes_on_the_results": {"notes": ["The free electrons' plasma energy is 3.37 eV (3.4 across c and 3.3 along c). The mean ε₁ first rises through zero at 0.43 eV, but with an ε₂ of 77 that is too damped to count as a plasmon. The lowest zero that is sharp, or has little loss, is the plasmon at 11.05 eV.", "Up to 8 eV, the mean ε₂ of the transitions between bands has local peaks of 79 at 1.0 eV and 5.7 at 6.6 eV. It is already over 1 at 0.3 eV, the lowest energy that is looked at, so no onset is given. A clear window, in which it stays under 1 just above the plasmon, is looked for only where the plasmon lies under 5 eV.", "At 633 nm, depending on the polarisation, it reflects 71% across c and 66% along c, a contrast of 5 points.", "The absorption of a small sphere of it in water has no strong, clear peak between 0.5 and 5 eV, but rises to 88 μm² per μm³ by 5 eV. The sphere's plasmon needs ε₁ near −3.5 and a small ε₂.", "From 1.16 eV to 1.43 eV, ε₁ is negative for one polarisation and positive for another, and that is the widest of several such stretches. But to count as hyperbolic it has to be larger in size than ε₂ in both, and no such range is 0.05 eV wide. Within that stretch it comes nearest at 1.29 eV, where ε is 3.7 + 54i across c and −3.7 + 55i along c."]}, "run_times": {"this_property": ["r²SCAN single point with independent-particle optics (8 atoms, 800 k-points, 400-point k-mesh for the optics, 133 bands, k·p interpolation between the k-points): 85 s on 4 vCPUs (AMD EPYC)."]}}